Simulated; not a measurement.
{"formula": "KNaNpBr6", "space_group": "P-31c", "property": "magnetic ground state among collinear orders", "method": {"name": "r²SCAN+rVV10", "program": "dft", "known_error": "On compounds of Ce, Yb and the actinides in our tests, it told rightly whether a magnet has a net moment or is an antiferromagnet in 29 of 41, and gave moments to 30 of 43 that have no magnetic order."}, "notes": ["The moments are spins alone, and a site's is that within a sphere whose radius is about 0.4 of its atom's shortest bond.", "The values with spin–orbit coupling rest on a further run, with no atom moved and the spins started along c. All the others leave it out. A small change in an actinide's spin doesn't show that the coupling matters little.", "A partly filled 5f shell has several states in r²SCAN, and a calculation can end in one that is up to 0.1 eV per atom above the lowest, with another gap and another ranking of the magnetic orders.", "The moments on neptunium are the spins alone, without the orbital moment, which opposes the spin and is usually as large or larger. The real moments on neptunium, and their order, may be quite different, or they may vanish.", "r²SCAN puts the filled 5f levels of neptunium too high and the empty ones too low, so the real gap may be much wider than r²SCAN's, as it was by 1.5 to 2 eV in our tests of three dioxides.", "With spin–orbit coupling a gap in r²SCAN+rVV10 is usually too narrow, so it needn't be nearer the real one than the gap without."], "caution": "Some of these results are doubtful; see the notes after them.", "structure": {"cell": {"a": 7.376, "c": 13.512}, "sites": [["K", "2b", 0, 0, 0], ["Na", "2c", "1/3", "2/3", 0.25], ["Np", "2d", "2/3", "1/3", 0.25], ["Br", "12i", 0.0167, 0.3731, 0.6312]], "relaxed_in": "r²SCAN+rVV10", "starting_structure": "a calculated one from the Alexandria database"}, "values": {"magnetic_order": "ferromagnetic", "kind_of_order_is_decided_in_this_method": false, "net_moment_μB_per_formula_unit": 3.0, "magnetisation_T": 0.11, "site_moments_μB": {"Np": 2.97}, "with_spin_orbit": {"sizes_of_spin_moments_μB": {"Np": 2.82}, "net_spin_moment_μB_per_formula_unit": 2.88}, "without_it_on_the_same_k_points": {"sizes_of_spin_moments_μB": {"Np": 2.97}, "net_spin_moment_μB_per_formula_unit": 3.0}}, "ground_state": {"method": "r²SCAN+rVV10", "program": "dft", "energy_above_hull_meV_per_atom": 13}, "notes_on_the_results": {"notes": ["The magnetic order is undecided, since the lowest states are too close to rank with confidence. One of them has opposed spins and no net moment, and the values are for another. The spins lie 7.4 Å or more apart and hardly couple, so they would be paramagnetic at all but the lowest temperatures.", "This is the lowest state found from seven collinear starts. The gap depends on the order: in r²SCAN+rVV10 and on the same k-points, another state, with opposed spins and no net moment, has a gap that is 0.10 eV wider."]}}